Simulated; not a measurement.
{"formula": "NpMn2Si2", "space_group": "I4/mmm", "property": "orbital make-up of the electronic states", "method": {"name": "r²SCAN, with Löwdin's projections of the states", "program": "our DFT code", "known_error": "In our tests on 61 crystals, our DFT code and VASP agreed within 0.05 eV on a centre and 1 point on a share nine times in ten, but another choice of orbitals often changes a share by 10 to 60% of itself, and typically moves a centre by 0.1 eV, or by 0.3 for an early metal's d and 0.7 for a metal's p."}, "notes": ["Our DFT code projects the states on free atoms' orbitals, made orthogonal by Löwdin's method, and our own script averages over energy, so counts and shares are approximate.", "A shell's centre is the mean energy of the middle 80% of its filled states, over all its element's atoms, and its marks are the means around their 10% and 90% points. Its count includes its share of the bonds, so a formally empty shell has one too.", "Energies are from the Fermi level, and states are counted down to −12 eV, or −17 for Np 6d and Si 3p. A shell may have gaps between its marks, so its centre is a mean and needn't be a level. Weight in a distant band can pull a mark far out, and the centre too.", "In reality the 5f states of Np are much changed by spin–orbit coupling and by correlation, which are left out, so their figures are only a rough guide.", "Densities of states are of both spins, and are converged to about 5%, except beside narrow peaks and in dips. Those at the Fermi level are averaged over about 0.1 eV, so beside a steep edge they take in its tail.", "The rest of the states lies in shells that aren't named, such as most elements' outer s, or in no orbital, as between the atoms. Most metals' empty p shells aren't projected on, so their neighbours' counts and shares take in part of that weight.", "The d shell of Np is wide enough to take in part of the neighbours' states, so its weight in the filled states and at the Fermi level can be too high.", "The remaining notes are on the crystal's structure and ground state.", "A partly filled 5f shell has several states in r²SCAN, and a calculation can end in one that is up to 0.1 eV per atom above the lowest, with another gap and another ranking of the magnetic orders. In our tests, r²SCAN's volumes for metals with moments on uranium, plutonium or americium ran from 6% too small to 15% too large.", "The ground state's moments on neptunium are the spins alone, without the orbital moments that spin–orbit coupling brings. The real moments on neptunium, and their order, may be quite different, and in many such metals they vanish.", "DFT can miss strong correlation in the 5f bands of neptunium, so the real states at the Fermi level may be quite different.", "r²SCAN can give a metal moments that are too large, or that the real one lacks, and can choose the wrong order.", "r²SCAN's large moments on Mn made several metals' volumes over 5% too large in our tests."], "caution": "The crystal's structure or ground state is in some doubt; see the notes after the results.", "values": {"filled_shells": {"Np 6d": {"electrons_per_atom": 2.7, "centre_eV": -2.92, "lower_mark_eV": -8.3, "upper_mark_eV": -0.5}, "Np 5f": {"electrons_per_atom": 4.1, "centre_eV": -0.89, "lower_mark_eV": -1.7, "upper_mark_eV": -0.5}, "Mn 3d": {"electrons_per_atom": 5.7, "centre_eV": -2.78, "lower_mark_eV": -4.3, "upper_mark_eV": -0.9}, "Si 3p": {"electrons_per_atom": 3.1, "centre_eV": -3.21, "lower_mark_eV": -6.0, "upper_mark_eV": -1.0}}, "states_at_the_fermi_level_per_eV_per_atom": 0.28, "mean_states_per_eV_per_atom_in_ranges_from_the_fermi_level": {"−1.5 to 0 eV": 1.05, "−0.3 to 0 eV": 0.53, "0 to 0.3 eV": 0.54, "0 to 1.5 eV": 0.99}, "shares_at_the_fermi_level_percent": {"Mn 3d": 45, "Np 6d": 21, "Np 5f": 14, "Si 3p": 12, "the rest": 8}, "states_at_the_fermi_level_per_eV_per_atom_of_its_element": {"Np 6d": 0.3, "Np 5f": 0.2, "Mn 3d": 0.32, "Si 3p": 0.087}}, "structure": {"cell": {"a": 4.029, "c": 10.446}, "sites": [["Np", "2a", 0, 0, 0], ["Mn", "4d", 0, 0.5, 0.25], ["Si", "4e", 0, 0, 0.3867]], "relaxed_in": "r²SCAN", "starting_structure": "a calculated one from the Materials Project"}, "ground_state": {"method": "r²SCAN", "program": "our DFT code", "energy_above_hull_meV_per_atom": 0, "magnetic_order": "antiferromagnetic"}, "notes_on_the_results": {"notes": ["Within 1.5 eV of the Fermi level the density of states, per eV and atom and averaged over about 0.1 eV, is highest (2.39) at −0.90 eV. It stays above half of that from −1.08 to −0.63 eV. Within 1.5 eV of the Fermi level it is lowest (0.28) at the Fermi level.", "The remaining notes are on the crystal's structure and ground state.", "In its magnetic order, a distortion strains the crystal by up to 1.5% and shifts atoms by up to 0.04 Å, which is averaged out in the structure that is given."]}, "run_times": {"this_property": ["Our DFT code, r²SCAN single point with density of states (10 atoms, 500 k-points, 2,916-point k-mesh for the density of states, spin-polarised): 72 s on 16 vCPUs (AMD EPYC)."]}}